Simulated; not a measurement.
{"formula": "Y3AsTe2", "space_group": "P-3m1", "property": "electric field gradients and quadrupole couplings", "method": {"name": "r²SCAN+rVV10", "program": "dft", "known_error": "In our tests on 74 crystals, 83 quadrupole couplings of various elements lay typically 10% from the measured ones, and within 25% four times in five, though small ones can be far off."}, "notes": ["The gradients are for atoms at rest. Vzz is the tensor's principal value of largest size. A coupling is the size of eQVzz/h, for the isotope's tabulated quadrupole moment Q (Stone, IAEA, INDC(NDS)-0833, 2021). A site's number counts its element's sites in the structure's order.", "Spin–orbit coupling is left out, which can move the gradients at and beside Te. In our tests it moved some heavy elements' by next to nothing, and Bi's in Bi₂Se₃ by over half."], "caution": "Some of these results are doubtful; see the notes after them.", "structure": {"cell": {"a": 4.233, "c": 10.598}, "sites": [["Y", "1a", 0, 0, 0], ["Y", "2d", "1/3", "2/3", 0.3584], ["As", "1b", 0, 0, 0.5], ["Te", "2d", "1/3", "2/3", 0.8262]], "relaxed_in": "r²SCAN+rVV10", "starting_structure": "a calculated one from the Open Quantum Materials Database"}, "values": {"sites": {"Y1": {"Vzz_1e21_V_per_m2": -0.75, "asymmetry": 0.0}, "Y2": {"Vzz_1e21_V_per_m2": 1.05, "asymmetry": 0.0}, "As": {"Vzz_1e21_V_per_m2": 0.6, "asymmetry": 0.0, "Vzz_axis": "along c", "isotope": "75As", "quadrupole_coupling_size_MHz": 4.51, "highest_NQR_line_MHz": 2.26}, "Te": {"Vzz_1e21_V_per_m2": 2.14, "asymmetry": 0.0}}}, "ground_state": {"method": "r²SCAN+rVV10", "program": "dft", "energy_above_hull_meV_per_atom": 30, "magnetic_order": "none"}, "notes_on_the_results": {"notes": ["By Löwdin's projections, As's p orbital along the axis of Vzz holds 1.37 electrons, and the two across it 1.35 each on average. These counts move charge from anions to cations, so they compare only between sites with like neighbours, and to about 0.03 electron. In our tests an imbalance of under 0.2 electron followed the gradient poorly.", "At Y1, Y2 and Te, a coarser mesh of k-points may change the gradient by up to a quarter, or by 0.04 × 10²¹ V/m² where it is small.", "The remaining notes are on the crystal's structure and ground state.", "Another structure of this formula, one from Alexandria in space group C2/m, lies 17 meV per atom below the crystal."]}, "run_times": {"this_property": ["r²SCAN+rVV10 single point with electric field gradients, 2 runs (6 atoms): 7 s (1,125 k-points) and 10 s (2,888 k-points) on 16 vCPUs (AMD EPYC).", "r²SCAN+rVV10 single point (6 atoms, 576 k-points): 32 s on 4 vCPUs (Intel Xeon).", "Together these used 6.7 vCPU-minutes."]}}